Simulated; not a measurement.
{"formula": "Rb3KAu6S5", "space_group": "P31m", "property": "effective masses", "method": {"name": "r²SCAN+rVV10 without spin–orbit coupling or phonons, as the bare bands' conductivity masses, averaged over each edge's carriers at 300 K", "program": "The DFT code and BoltzTraP2 26.3.1", "known_error": "We have no test on bands as narrow as its holes', whose masses depend strongly on the functional, and whose real carriers often hop as small polarons, while in our tests the electrons' masses of 12 semiconductors were 8% off HSE06's."}, "notes": ["A carrier's mass is the harmonic mean over directions.", "The distance to the next band is the least at one k-point, among the states within 0.1 eV of the edge.", "Spin–orbit coupling on its heavy atoms can change the masses markedly.", "Coordinates of k are in the reciprocal axes of the conventional cell.", "The remaining notes are on the crystal's structure and ground state.", "The gap in r²SCAN+rVV10 is typically 20 to 30% too narrow, by our tests."], "structure": {"cell": {"a": 10, "c": 4.896}, "sites": [["Rb", "3c", 0.406, 0, 0], ["K", "1a", 0, 0, 0.3145], ["Au", "6d", 0.1722, 0.725, 0.524], ["S", "2b", "1/3", "2/3", 0.274], ["S", "3c", 0.7646, 0, 0.7773]], "relaxed_in": "r²SCAN+rVV10", "starting_structure": "a calculated one, made by putting other elements into a structure from the Materials Project or the Crystallography Open Database and relaxing it with the learned potential PET-OMat"}, "values": {"electron_mass_mₑ": 0.64, "electron_masses_by_direction_mₑ": {"in the ab plane": 0.55, "along c": 0.92}, "electron_density_of_states_mass_mₑ": 1.0, "effective_density_of_conduction_states_at_300_K_per_cm3": 2.5e+19, "conduction_bottom_at": "near k = (0.64, −0.32, 0.02)", "distance_to_the_next_conduction_band_eV": 0.67, "hole_mass_mₑ": 3.2, "hole_masses_by_direction_mₑ": {"in the ab plane": 4.2, "along c": 2.1}, "hole_density_of_states_mass_mₑ": 5.1, "effective_density_of_valence_states_at_300_K_per_cm3": 2.9e+20, "valence_top_at": "M", "distance_to_the_next_valence_band_eV": 0.0}, "ground_state": {"method": "r²SCAN+rVV10", "program": "dft", "energy_above_hull_meV_per_atom": 24, "magnetic_order": "none"}, "run_times": {"this_property": ["r²SCAN+rVV10 single point with band energies, 5 runs (15 atoms, 24 k-points): from 12 s (bands at 24 k-points) to 69 s (bands at 320 k-points) on 16 vCPUs (Intel Xeon), summing to 3.6 min.", "r²SCAN+rVV10 single point with band energies (15 atoms, 24 k-points, bands at 1 k-point): 16 s on 4 vCPUs (Intel Xeon).", "BoltzTraP2, band interpolation and Boltzmann transport (15 atoms, 4 bands, 235 irreducible k-points): 3 s on 4 vCPUs (AMD EPYC).", "Together these used 59 vCPU-minutes."]}}